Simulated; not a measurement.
{"subject": "Segregation of Ag in place of Rh to the Σ3 (111)[1-10] symmetric tilt boundary of RhAl (CsCl type)", "series": ["Guests in place of Rh at the Σ3 (111)[1-10] symmetric tilt boundary of RhAl (CsCl type), in which the guest changes", "Ag in place of Rh at the grain boundaries of RhAl (CsCl type), in which the boundary changes"], "method": "Plane-wave PAW r²SCAN, at a cutoff of 450 eV, with no spin–orbit coupling, zero-point energy or entropy. The periodic cell has 112 sites and one guest for every 0.61 nm² of the boundary, 8.4 Å from its images. Its size is fixed, and its second boundary, whose atoms are held, is 12.4 Å away. The learned potential PET-MAD proposed forms at the boundary from 20 starts. r²SCAN relaxed 2 of those forms, mostly the likeliest to be lowest. The perfect crystal, in a cell of 128 sites, was searched likewise. Throughout, the perfect crystal included, the guest replaces one Rh atom. It may prefer another sort of site, which isn't compared here. A guest beside a vacancy wasn't tried, and a large one may lie lower there. Relaxations ran to 0.015 eV/Å, looser than the program's default, on 6 k-points with a Gaussian smearing of 0.25 eV. Each energy is a single point on 39 k-points, at a smearing of 0.15 eV, with a search for lower electronic states, extrapolated to no smearing. In those the program solves a few k-points and interpolates to the rest, which isn't its default, and the search's trials take a coarser mesh. The other cells' meshes are about as dense. The other methods are such single points on r²SCAN's lowest structures, scaled to their own volume of RhAl: PBEsol (360 eV, lengths × 0.9977) and RPBE (360 eV, lengths × 1.0142). Neighbours are an element's atoms up to 1.25 times as far as its nearest. A Bader charge is left out where the program warned that the basins are ill-defined. A segregation energy is a form's energy less that of the guest's lowest form in the perfect crystal, so a negative one means that the boundary binds it. Whether the guest would dissolve or precipitate isn't tested.", "known_errors": "In our tests on 6 cases in conducting compounds, twice the area moved the lowest segregation energy by 0.03 eV on average (3% of the mean size, and at most 0.05 eV), and the change in the work of separation by 0.02 eV on average (2% of the mean size, and at most 0.03 eV). Harder searches on other potentials found a form over 0.05 eV lower, in the bulk or at the boundary, in 1 of 20 random cases, and on the faces in 1 of 20. The wider cells were of NiAl, RuAl and TiN, the searches were in those, ZrN and TaN, and neither had a silicide or an antisite.", "lab_check": "Too few measurements could be compared to pass or fail our segregation energies in conducting compounds. Against the only one, a loosely measured free energy in NiAl, r²SCAN bound the guest too strongly, by 438% of the measured size.", "clean_boundary": {"method": "r²SCAN", "crystal": "CsCl type", "sigma": 3, "disorientation_deg": 60.0, "energy_J_m2": 1.667, "excess_volume_A": 0.4, "work_of_separation_J_m2": 3.26, "roomiest_hole_radius_A": 2.08, "roomiest_hole_radius_in_the_bulk_A": 1.67, "repeat_in_coincidence_cells": 1, "found_by": "A search of 989 trials on interatomic potentials, ranked by the learned PET-MAD, varied the grains' slide, the boundary's number of atoms and its repeat, at the crystal's composition. r²SCAN relaxed the lowest candidates, and this is the lowest of those that ended soundly, or the simplest that ties with it."}, "in_the_perfect_crystal": [{"form": "in place of Rh", "r²SCAN": {"site_without_the_guest": {"neighbours": "8 Al at a mean 2.58 Å and 6 Rh at a mean 2.98 Å", "Voronoi_volume_A3": 13.2}, "guest_to_neighbours_A": {"Al": [2.64, 2.64, 2.64, 2.64, 2.64, 2.64, 2.64, 2.64], "Rh": [2.98, 2.98, 2.98, 2.98, 2.98, 2.98]}, "guest_Voronoi_volume_A3": 13.9, "largest_move_of_the_host_A": 0.06, "guest_Bader_charge_e": -1.13}}], "at_the_boundary": [{"form": "in place of Rh, on the plane (the roomiest site)", "such_places_per_nm2": 6.51, "r²SCAN": {"site_without_the_guest": {"neighbours": "8 Al at a mean 2.72 Å and 6 Rh at a mean 3.11 Å", "Voronoi_volume_A3": 16.2}, "guest_to_neighbours_A": {"Al": [2.8, 2.8, 2.81, 2.81, 2.81, 2.81, 2.82, 2.82], "Rh": [3.09, 3.09, 3.09, 3.09, 3.09, 3.09]}, "guest_Voronoi_volume_A3": 17.2, "largest_move_of_the_host_A": 0.1, "segregation_energy_eV": -1.29}}, {"form": "in place of Rh, 1.0 Å from the plane (the tightest site)", "such_places_per_nm2": 13.02, "r²SCAN": {"site_without_the_guest": {"neighbours": "7 Al at a mean 2.54 Å and 6 Rh at a mean 3.05 Å", "Voronoi_volume_A3": 14.4}, "guest_off_that_site_A": 0.91, "guest_to_neighbours_A": {"Al": [2.57, 2.57, 2.57, 2.91, 2.91, 2.91], "Rh": [2.76, 2.76, 2.76, 2.95]}, "guest_Voronoi_volume_A3": 15.8, "largest_move_of_the_host_A": 0.14, "segregation_energy_eV": -0.94}}], "lowest_form": {"segregation_energy_eV": {"r²SCAN": -1.29, "PBEsol": -1.21, "RPBE": -1.22}, "agreement": "The methods agree on the sign. In r²SCAN, PBEsol and RPBE the boundary binds the guest. They span 0.08 eV, or 6% of the largest."}, "cohesion": {"method": "The cell is parted at a weak cut, though not the weakest, by 13 Å of vacuum, with a dipole correction, and relaxed. The change in the work of separation is the guest's energy on the faces less that in its lowest form at the boundary (Rice and Wang's measure), so a positive one strengthens it and a negative one embrittles it. This is ideal brittle parting, with no plasticity, and it matters only as far as the guest gathers there. r²SCAN relaxed 2 of the potential's forms on the faces.", "lab_check": "Too few measurements could be compared to pass or fail our changes to cohesion in conducting compounds. r²SCAN had the right sign for 0 of 2 guests that mechanical tests find to strengthen NiAl's boundaries, or for 2 of 2 with the guest left where the cut finds it. No other compound was checked.", "doubts": ["Some of these results are doubtful; see the notes after them."], "with_the_guest_in_its_lowest_form_on_or_just_under_either_face": {"form": "in place of Rh, 0.2 Å beyond the outermost plane of a face", "r²SCAN": {"site_without_the_guest": {"neighbours": "4 Al at a mean 2.46 Å and 3 Rh at a mean 2.91 Å"}, "guest_to_neighbours_A": {"Al": [2.56, 2.65, 2.65, 2.65], "Rh": [2.94, 2.94, 2.94]}, "largest_move_of_the_host_A": 0.12, "guest_Bader_charge_e": -0.73, "change_in_work_function_eV": -0.2, "segregation_energy_eV": -2.99}, "change_in_work_of_separation_eV_per_guest": {"r²SCAN": -1.7, "PBEsol": -1.66, "RPBE": -1.46}, "at_this_coverage": {"r²SCAN": {"J_m2": -0.44, "percent_of_the_clean_work": -13.6}}, "agreement": "The methods agree on the sign. In r²SCAN, PBEsol and RPBE it lowers the work of this parting, which may not be the easiest. They span 0.24 eV, or 14% of the largest."}, "with_the_guest_left_where_that_cut_finds_it": "the same form", "notes_on_the_results": {"doubts": ["Relaxed again without the guest, the host of the lowest form on the faces ends in another form, 0.24 eV below the clean parted cell in r²SCAN. The guest's energies there count from that host. If it takes that form only once the guest has gone, they're too high by as much.", "So its faces are metastable, and the value of a guest that disturbs them is unsure by up to about 0.3 eV."]}}, "structure": {"about": "The lowest form at the boundary, relaxed in r²SCAN, in Å, from the guest outwards. The boundary is normal to z.", "cell": [[8.425, 0.0, 0.0], [4.212, 7.296, 0.0], [0.0, 0.0, 24.867]], "atoms": "Ag 0.00 0.00 0.00; Al 0.00 0.00 -2.80; Al 0.00 0.00 2.80; Al -2.18 1.26 1.25; Al 2.18 1.26 -1.25; Al -2.18 1.26 -1.25; Al 2.18 1.26 1.25; Al 0.00 -2.53 1.25; Al 0.00 -2.53 -1.25; Rh 0.00 2.40 -1.94; Rh 0.00 2.40 1.94; Rh -2.08 -1.20 1.94; Rh 2.08 -1.20 -1.94; Rh -2.08 -1.20 -1.94; Rh 2.08 -1.20 1.94; Rh 4.21 0.03 0.00; Rh 2.13 3.64 0.00; Rh -2.10 1.21 3.70; Rh 2.10 1.21 -3.70; Rh -2.10 1.21 -3.70; Rh 2.10 1.21 3.70; Rh 0.00 -2.43 3.70; Rh 0.00 -2.43 -3.70; Al -4.21 -2.43 1.23; Al -4.21 -2.43 -1.23; Al -4.21 -0.03 2.73; Al -4.21 -0.03 -2.73; Al -2.13 -3.64 2.73; Al -2.13 -3.64 -2.73; Al 0.00 2.43 -4.49; Al 0.00 2.43 4.49; Al -2.11 -1.22 4.49; Al -2.11 -1.22 -4.49; Al 2.11 -1.22 -4.49; Al 2.11 -1.22 4.49; Rh 4.21 2.43 -2.02; Rh 4.21 2.43 2.02; Rh 0.00 0.00 -5.39; Rh 0.00 0.00 5.39; Rh -4.21 -2.43 3.69; Rh -4.21 -2.43 -3.69; Al 4.21 2.43 -4.52; Al 4.21 2.43 4.52; Al 0.00 -2.43 -6.23; Al 0.00 -2.43 6.23; Al -2.11 1.22 6.23; Al -2.11 1.22 -6.23; Al 2.11 1.22 -6.23; Al 2.11 1.22 6.23; Rh -2.11 3.65 5.37; Rh 2.11 3.65 -5.37; Rh -2.11 3.65 -5.37; Rh 2.11 3.65 5.37; Rh -4.21 0.00 5.37; Rh -4.21 0.00 -5.37; Rh 6.30 3.64 0.00; Rh -2.11 -1.22 -7.08; Rh -2.11 -1.21 7.08; Rh 2.11 -1.21 7.08; Rh 2.11 -1.21 -7.08; Rh 0.00 2.43 -7.08; Rh 0.00 2.43 7.08; Al -6.30 -3.64 -2.73; Al -6.30 -3.64 2.73; Al -4.21 -2.43 6.23; Al -4.21 -2.43 -6.23; Al 0.00 0.00 -7.97; Al 0.00 0.00 7.97; Rh 4.21 2.43 -7.09; Rh 4.21 2.43 7.09; Al -2.11 -3.65 7.96; Al 2.11 -3.65 7.96; Al -2.11 -3.65 -7.96; Al 2.11 -3.65 -7.96; Al 4.21 0.00 -7.96; Al 4.21 0.00 7.96; Rh 0.00 -2.43 8.76; Rh 0.00 -2.43 -8.76; Rh -2.11 1.22 -8.76; Rh -2.11 1.22 8.76; Rh 2.11 1.22 8.76; Rh 2.11 1.22 -8.76; Rh -4.21 -2.43 -8.76; Rh -4.21 -2.43 8.76; Al -2.11 -1.21 -9.73; Al -2.11 -1.21 9.73; Al 2.11 -1.21 9.73; Al 2.11 -1.21 -9.73; Al 0.00 2.44 -9.73; Al 0.00 2.44 9.73; Rh 0.00 0.00 10.50; Rh 0.00 0.00 -10.50; Al 4.21 2.44 -9.73; Al 4.21 2.44 9.73; Rh -2.11 -3.64 -10.50; Rh -2.11 -3.64 10.50; Rh 2.11 -3.64 10.50; Rh 2.11 -3.64 -10.50; Rh 4.21 0.00 10.50; Rh 4.21 0.00 -10.50; Al 0.00 -2.43 11.21; Al 0.00 -2.43 -11.21; Al 2.11 1.22 11.21; Al 2.11 1.22 -11.21; Al -2.11 1.22 11.21; Al -2.11 1.22 -11.21; Al -4.21 -2.43 11.21; Al -4.21 -2.43 -11.21; Rh 2.11 -1.21 -12.43; Rh -2.11 -1.21 -12.43; Rh 0.00 2.44 -12.43; Rh 4.21 2.44 -12.43"}, "run_times": ["relaxations with the learned potential PET-MAD, which propose the guest's sites, 3 runs (112 to 128 atoms): 57 to 72 s each on 16 vCPUs (AMD EPYC, Intel Xeon).", "r²SCAN relaxation, 10 runs (112 to 128 atoms): 104 to 327 s each on 8 vCPUs (AMD EPYC, Intel Xeon).", "r²SCAN single point, with a search for lower electronic states, in the DFT code (128 atoms): 32 s on one H100.", "r²SCAN single point, with a search for lower electronic states, in the DFT code, 3 runs (112 to 128 atoms): 274 to 560 s each on 16 vCPUs (AMD EPYC, Intel Xeon, Intel Xeon 6975P-C).", "PBEsol stresses of the perfect crystal, for its lattice, in the DFT code (2 atoms): 10 s on 16 vCPUs (AMD EPYC).", "PBEsol single point, with a search for lower electronic states, in the DFT code (128 atoms): 118 s on 16 vCPUs (Intel Xeon).", "PBEsol single point, with a search for lower electronic states, in the DFT code (128 atoms): 21 s on one H100.", "RPBE stresses of the perfect crystal, for its lattice, in the DFT code (2 atoms): 8 s on 16 vCPUs (AMD EPYC).", "RPBE single point, with a search for lower electronic states, in the DFT code (128 atoms): 79 s on 16 vCPUs (Intel Xeon).", "RPBE single point, with a search for lower electronic states, in the DFT code (128 atoms): 17 s on one H200.", "r²SCAN single point, with a search for lower electronic states, in the DFT code, 3 runs (112 atoms): 775 to 956 s each on 8 vCPUs (Intel Xeon).", "PBEsol single point, with a search for lower electronic states, in the DFT code, 5 runs (112 atoms): 294 to 548 s each on 8 vCPUs (AMD EPYC, Intel Xeon).", "RPBE single point, with a search for lower electronic states, in the DFT code, 5 runs (112 atoms): 271 to 572 s each on 8 vCPUs (AMD EPYC, Intel Xeon).", "r²SCAN single point, with a search for lower electronic states, in the DFT code (112 atoms): 47 s on one H200."]}